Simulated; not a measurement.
{"title": "Cl* + H* → HCl(g), at the two atoms of one dimer (Si–Cl and Si–H) on otherwise H-covered Si₀.₅Ge₀.₅(001)-2×1, strained to the lattice of Si (−2.0%)", "sort": "recombinative desorption", "process": "epitaxy on Si₀.₅Ge₀.₅ from the vapour, or its doping, pretreatment or contamination", "equation": "Cl* + H* → HCl(g)", "surface": "H-covered Si₀.₅Ge₀.₅(001)-2×1, strained to the lattice of Si (−2.0%): rows of dimers, eight to a cell. Each dangling bond bears H, except at the reacting site. The site is the two atoms of one dimer (Si and Si), of which the first bears Cl and the second H. In the equation, * marks a group on the surface.", "series": [{"series": "recombinative desorption, as the crystal changes (reaction: Cl* + H* → HCl(g); face: (001)-2×1; cover of the other sites: H; strain: that of growth on Si; at the two atoms of one dimer (Si–Cl and Si–H))", "what_changes": "the crystal", "here": "Si₀.₅Ge₀.₅"}, {"series": "recombinative desorption, as the reaction changes (crystal: Si₀.₅Ge₀.₅; face: (001)-2×1; cover of the other sites: H; site: the two atoms of one dimer; strain: that of growth on Si)", "what_changes": "the reaction", "here": "Cl* + H* → HCl(g), at the two atoms of one dimer (Si–Cl and Si–H)"}, {"series": "recombinative desorption, as the cover of the other sites changes (reaction: Cl* + H* → HCl(g); crystal: Si₀.₅Ge₀.₅; face: (001)-2×1; strain: that of growth on Si; at the two atoms of one dimer (Si–Cl and Si–H))", "what_changes": "the cover of the other sites", "here": "H"}, {"series": "recombinative desorption, as the site changes (reaction: Cl* + H* → HCl(g); crystal: Si₀.₅Ge₀.₅; face: (001)-2×1; cover of the other sites: H; strain: that of growth on Si)", "what_changes": "the site", "here": "at the two atoms of one dimer (Si–Cl and Si–H)"}, {"series": "recombinative desorption, as the site's atoms change (reaction: Cl* + H* → HCl(g); crystal: Si₀.₅Ge₀.₅; face: (001)-2×1; cover of the other sites: H; site: the two atoms of one dimer; strain: that of growth on Si)", "what_changes": "the site's atoms", "here": "at the two atoms of one dimer (Si–Cl and Si–H)"}, {"series": "recombinative desorption, as the strain changes (reaction: Cl* + H* → HCl(g); crystal: Si₀.₅Ge₀.₅; face: (001)-2×1; cover of the other sites: H; at the two atoms of one dimer (Si–Cl and Si–H))", "what_changes": "the strain", "here": "that of growth on Si"}], "method": {"slab": "The slab has 7 atomic layers, and was built, before its strain, at the weighted mean of the r²SCAN+rVV10 lattice constants of Si and Ge. Its atoms are in one fixed random arrangement, apart from the site's, and other arrangements would give other values. Its lowest two layers are held, as is the underside's ending of H. The top's reconstruction and cover were chosen, and weren't tested against others. For this record DFT relaxed all but the 64 held atoms of the slab's 160 (Ge₅₅Si₅₇H₄₇Cl), in a periodic cell of 15.37 by 15.37 Å at 90° (2.36 nm²) that is 25 Å high.", "dft": "Plane-wave PAW DFT in our DFT code, with a cutoff of 510 eV (around which the plane waves fade out), the single k-point (0.25, 0.25), Gaussian smearing of 0.02 eV and a dipole correction. Each gas is one molecule in a box, at the same cutoff. Structures were converged on r²SCAN+rVV10's own forces, to 0.03 eV/Å unless a doubt says otherwise, by our optimiser, in which a learned potential only chooses the next point. Each energy is then a single point with a search for lower electronic states, magnetic ones included. The values in HSE06-D3(BJ), rev-vdW-DF2 and RPBE are such single points on r²SCAN+rVV10's structures, and not those methods' own minima or saddles. RPBE has no dispersion term, so can put a state that dispersion binds, as it does a large adsorbed molecule, far too high.", "search": "Paths were searched with the potential PET-MAD (PET-MAD-S 1.6, learned from r²SCAN without spin), with D3(BJ) added. From 3 choices of reacting atoms it relaxed 95 poses with the bonds half made, tried to climb from 3 of them to saddles, and drove the bonds from 10 other starts, and found 10 paths, repeats included. 2 of the lowest paths were then tried in DFT. The record gives one that runs downhill from the gas if there is one, and otherwise the lowest, preferring those without side reactions. A lower path, or another reaction altogether, may exist.", "clusters": "A value “on a cluster” is the slab's in HSE06-D3(BJ), plus the named method's less HSE06-D3(BJ)'s on H13ClGe4Si5, which is cut from each structure around the reacting atoms, with H on its 12 cut bonds. A gas is its own cluster. Those runs are our DFT code's, all-electron and scalar-relativistic, with the functionals in x2c-TZVPPall with added diffuse functions, and with no counterpoise correction. Whatever the cluster leaves out, such as most of a molecule's binding by dispersion, stays the hybrid's. As a test of the cut, the change from r²SCAN+rVV10 to HSE06-D3(BJ) in the reaction energy differs by 0.01 eV between cluster and slab, or 0% of that value.", "zero_point_terms": "They are harmonic, from the vibrations of 8 atoms at and around the reacting bonds, with all the others held. Each is for r²SCAN+rVV10's own states, and needn't suit a method whose value is between others."}, "known_errors": ["This sort of step missed our check against measurements. Against 6 measured barriers to the desorption of H₂ from Si, Ge and diamond, and of HCl and HBr from Ge, with zero-point terms added and the lowest of our mechanisms for each, r²SCAN+rVV10 was off by 0.33 eV on average (15% of their mean size), and too high in 4. On the same structures the error was 0.34 eV (15%) in HSE06-D3(BJ), 0.43 eV (19%) in rev-vdW-DF2, 0.49 eV (21%) in RPBE. Of 8 differences over 0.3 eV between those cases, r²SCAN+rVV10 had the right sign in 8, and was off by 0.63 eV (39%) on average. Most of the references rest on desorption peaks with an assumed prefactor, and are uncertain by about 15%. The largest misses, on diamond, are each for one mechanism. ", "In 94 random steps of this kind, a second search with two to four times the tries found a path more than 0.1 eV lower, or one with no barrier, in 6, where barriers averaged 1.0 eV. Six slower ones hadn't ended, and neither search can find a mechanism that wasn't among its routes.", "On our structures, mostly of non-metals, VASP's single points repeated 133 of r²SCAN+rVV10's barriers to 0.008 eV on average (1% of their mean size), and 159 reaction energies to 0.012 eV (1%). A finer k-mesh moved such values by under 0.01 eV on average (under 1%), and by 0.17 eV at most.", "Energies are electronic ones, extrapolated to no smearing, with no zero-point, thermal or entropy terms and no spin–orbit coupling. They hold for this slab and coverage, and the slab's size wasn't varied for this case."], "reacting_bonds": {"site_and_mechanism": "the two groups join and leave", "bonds_to_form": ["Cl160–H159"], "bonds_to_break": ["Si12–H159"], "pairs_that_the_search_drew_together": ["Si12–Cl160"], "bonds_free_to_break_or_stay": ["Si11–Cl160"]}, "outcome": "No saddle was found. The path rose to a shallow minimum 2.78 eV above its start. So as far as it was followed, the step needs only the rise to the products apart. The rest of the way to the gas wasn't calculated.", "values": [{"quantity": "rise with no saddle", "definition": "The energy of the products apart less that of the surface before the step. r²SCAN+rVV10 found no saddle on the way. The other methods didn't test for one.", "eV": {"r²SCAN+rVV10": 3.02, "HSE06-D3(BJ)": 2.97, "rev-vdW-DF2": 2.71, "RPBE": 2.39, "ωB97M-V on a cluster": 3.08}, "agreement": "The slab's 3 methods with dispersion span 0.31 eV, or 10% of r²SCAN+rVV10's value.", "zero_point_term_to_add_eV": {"r²SCAN+rVV10": -0.08}}, {"quantity": "reaction energy", "definition": "The energy of the products apart less that of the surface before the step. It's negative where the step releases energy. The surface after is the lowest of 3 relaxed forms.", "eV": {"r²SCAN+rVV10": 3.02, "HSE06-D3(BJ)": 2.97, "rev-vdW-DF2": 2.71, "RPBE": 2.39, "ωB97M-V on a cluster": 3.08}, "agreement": "The slab's 3 methods with dispersion agree on the sign, and span 0.31 eV, or 10% of r²SCAN+rVV10's value. RPBE, without dispersion, has the same sign as r²SCAN+rVV10.", "zero_point_term_to_add_eV": {"r²SCAN+rVV10": -0.08}}, {"quantity": "reaction energy before anything leaves", "definition": "The energy of the path's end less that of the surface before the step.", "eV": {"r²SCAN+rVV10": 2.78, "HSE06-D3(BJ)": 2.69, "rev-vdW-DF2": 2.48, "RPBE": 2.39, "ωB97M-V on a cluster": 2.9}, "agreement": "The slab's 3 methods with dispersion agree on the sign, and span 0.30 eV, or 11% of r²SCAN+rVV10's value. RPBE, without dispersion, has the same sign as r²SCAN+rVV10.", "zero_point_term_to_add_eV": {"r²SCAN+rVV10": -0.06}}, {"quantity": "desorption energy of what leaves", "definition": "The energy of the products apart less that of the path's end. It includes the surface's relaxation afterwards, and no barrier to it was searched for.", "eV": {"r²SCAN+rVV10": 0.24, "HSE06-D3(BJ)": 0.28, "rev-vdW-DF2": 0.23, "RPBE": 0.0, "ωB97M-V on a cluster": 0.18}, "agreement": "The slab's 3 methods with dispersion agree on the sign, and span 0.05 eV, or 21% of r²SCAN+rVV10's value.", "zero_point_term_to_add_eV": {"r²SCAN+rVV10": -0.02}}], "notes": ["HSE06-D3(BJ)'s values, and those on a cluster that build on them, are less sure, since the program warned of the path's end (dispersion reference change)."], "states": {"about": "All of these are r²SCAN+rVV10's, unless a key names another method. An atom's number is its place in the cell, and a bonded neighbour is any atom within about 1.3 times the sum of the covalent radii, which at a saddle can be a mere contact. Energies count from the surface before the step, with any arriving gas far away. Stiff vibrations are the harmonic ones above 1300 cm⁻¹, of the atoms around the reacting bonds alone. Bader's charges are left out where their basins were doubtful, and on a slab with covalent bonds between like atoms, where their signs can mislead. Löwdin's are on another scale, and are too positive by the electrons that their orbitals miss, as their mean shows. A slab's gap and edges are those of the whole thin slab at its k-points, surface states and underside included, so they aren't the material's own. Those points omit Γ, so they can overstate even the slab's gap, and serve only to compare states. Where a molecule has no bound empty level, its LUMO is a state of its box. The dipole is the whole cell's, and is positive where its positive end is on top.", "in_order": [{"state": "the surface before the step", "is": "a minimum", "energy_eV": 0.0, "lengths_Å": {"Cl160–H159": 3.73, "Si12–H159": 1.49, "Si12–Cl160": 3.7, "Si11–Cl160": 2.08}, "stiff_vibrations_per_cm": [2166], "bonded_neighbours_Å": {"Si11": "Cl160 2.08, Si27 2.34, Si12 2.40, Ge23 2.38", "Si12": "H159 1.49, Ge24 2.37, Ge28 2.37, Si11 2.40", "H159": "Si12 1.49", "Cl160": "Si11 2.08"}, "loewdin_charges_e": {"Si11": 0.39, "Si12": 0.19, "H159": -0.04, "Cl160": -0.24, "mean of all atoms": 0.03}, "gap_eV": {"r²SCAN+rVV10": 1.86, "HSE06-D3(BJ)": 2.29}, "band_edges_from_the_vacuum_eV": {"r²SCAN+rVV10": {"highest_filled": -5.16, "lowest_empty": -3.29}, "HSE06-D3(BJ)": {"highest_filled": -5.37, "lowest_empty": -3.08}}, "dipole_e_Å": 0.11}, {"state": "the path's start", "is": "a minimum", "energy_eV": 0.0, "lengths_Å": {"Cl160–H159": 3.73, "Si12–H159": 1.49, "Si12–Cl160": 3.7, "Si11–Cl160": 2.08}}, {"state": "the path's end", "is": "a minimum", "energy_eV": 2.78, "lengths_Å": {"Cl160–H159": 1.33, "Si12–H159": 2.29, "Si12–Cl160": 3.55, "Si11–Cl160": 4.04}, "stiff_vibrations_per_cm": [2262], "bonded_neighbours_Å": {"Si11": "Si27 2.32, Si12 2.32, Ge23 2.34", "Si12": "Si11 2.32, Ge28 2.41, Ge24 2.41", "H159": "Cl160 1.33", "Cl160": "H159 1.33"}, "loewdin_charges_e": {"Si11": 0.28, "Si12": -0.12, "H159": 0.21, "Cl160": -0.24, "mean of all atoms": 0.03}, "gap_eV": {"r²SCAN+rVV10": 1.16, "HSE06-D3(BJ)": 1.57}, "dipole_e_Å": -0.1}, {"state": "the surface after the step", "is": "a minimum", "bonded_neighbours_Å": {"Si11": "Si12 2.31, Si27 2.38, Ge23 2.42", "Si12": "Si11 2.31, Ge24 2.34, Ge28 2.35"}, "loewdin_charges_e": {"Si11": -0.12, "Si12": 0.27, "mean of all atoms": 0.03}, "gap_eV": {"r²SCAN+rVV10": 1.25, "HSE06-D3(BJ)": 1.65}, "band_edges_from_the_vacuum_eV": {"r²SCAN+rVV10": {"highest_filled": -5.06, "lowest_empty": -3.81}, "HSE06-D3(BJ)": {"highest_filled": -5.25, "lowest_empty": -3.6}}, "dipole_e_Å": 0.16}, {"state": "the leaving gas", "is": "a molecule of HCl", "lengths_Å": {"Cl160–H159": 1.28}, "stiff_vibrations_per_cm": [2971], "bonded_neighbours_Å": {"H159": "Cl160 1.28", "Cl160": "H159 1.28"}, "loewdin_charges_e": {"H159": 0.28, "Cl160": -0.19, "mean of all atoms": 0.05}, "homo_lumo_gap_eV": {"r²SCAN+rVV10": 7.77, "HSE06-D3(BJ)": 8.29}}]}, "structures": {"about": "Positions in Å of the reacting groups and the atoms that hold them, with the vacuum along +z. The slab is periodic in its plane, so two bonded atoms may be printed a cell apart. The minima and saddles are r²SCAN+rVV10's.", "the path's start": "Si11 8.45 7.76 15.28; Si12 10.85 7.72 15.31; Ge23 7.80 5.79 14.13; Ge24 11.47 5.77 14.11; Si27 7.84 9.64 14.02; Ge28 11.46 9.59 13.99; H159 11.38 7.80 16.70; Cl160 7.68 7.85 17.21", "the path's end": "Si11 8.79 7.73 14.86; Si12 11.01 7.75 15.54; Ge23 7.78 5.73 14.17; Ge24 11.46 5.82 14.16; Si27 7.85 9.67 14.01; Ge28 11.46 9.56 14.02; H159 10.38 6.87 17.55; Cl160 9.77 6.06 18.41"}, "run_times": ["relaxations with the learned potential PET-MAD and D3(BJ) (160 atoms): 28 s on 8 vCPUs (AMD EPYC).", "search for the step's paths with the learned potential PET-MAD and D3(BJ) (160 atoms): 2,549 s on 16 vCPUs (AMD EPYC).", "r²SCAN+rVV10 relaxation in our DFT code, with the learned potential PET-MAD choosing the steps, 4 runs (158 to 160 atoms): 67 to 104 s each on 16 vCPUs (AMD EPYC).", "r²SCAN+rVV10 single point in our DFT code, with a search for lower electronic states, 7 runs (158 to 160 atoms): 126 to 750 s each on 16 vCPUs (AMD EPYC, Intel Xeon).", "r²SCAN+rVV10 search for saddles and their ends in our DFT code, with the learned potential PET-MAD choosing the steps (160 atoms): 9,099 s on 16 vCPUs (AMD EPYC).", "r²SCAN+rVV10 relaxation of a molecule in our DFT code, with the learned potential PET-MAD choosing the steps (2 atoms): 20 s on 8 vCPUs (Intel Xeon).", "r²SCAN+rVV10 single point of a molecule in our DFT code, with a search for lower electronic states (2 atoms): 23 s on 8 vCPUs (AMD EPYC).", "rev-vdW-DF2 single point of a molecule in our DFT code, with a search for lower electronic states (2 atoms): 19 s on 8 vCPUs (AMD EPYC).", "RPBE single point of a molecule in our DFT code, with a search for lower electronic states (2 atoms): 9 s on 8 vCPUs (Intel Xeon).", "HSE06-D3(BJ) single point of a molecule in our DFT code, with a search for lower electronic states (2 atoms): 19 s on 8 vCPUs (AMD EPYC).", "rev-vdW-DF2 single point in our DFT code, with a search for lower electronic states (160 atoms): 124 s on 16 vCPUs (AMD EPYC).", "RPBE single point in our DFT code, with a search for lower electronic states (160 atoms): 111 s on 16 vCPUs (AMD EPYC).", "HSE06-D3(BJ) single point in our DFT code, with a search for lower electronic states (160 atoms): 30 s on one H200.", "rev-vdW-DF2 single points on 2 structures in our DFT code, with a search for lower electronic states (160 atoms): 300 s on 16 vCPUs (AMD EPYC).", "RPBE single points on 2 structures in our DFT code, with a search for lower electronic states (160 atoms): 211 s on 16 vCPUs (AMD EPYC).", "HSE06-D3(BJ) single points on 2 structures in our DFT code, with a search for lower electronic states (160 atoms): 54 s on one H200.", "r²SCAN+rVV10 force constants by finite differences in our DFT code, 3 runs (158 to 160 atoms): 638 to 1,040 s each on 16 vCPUs (AMD EPYC).", "r²SCAN+rVV10 force constants by finite differences in our DFT code (2 atoms): 36 s on 8 vCPUs (Intel Xeon).", "single points of a molecule or a capped cluster in HSE06-D3(BJ), ωB97M-V, r²SCAN+rVV10, in a triple-zeta basis, in our DFT code, 4 runs (2 to 23 atoms): 5 to 56 s each on 8 vCPUs (AMD EPYC, Intel Xeon)."]}